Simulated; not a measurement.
{"formula": "HfV4S8", "space_group": "P6_3/mmc", "property": "refractive index and optical absorption", "method": {"name": "r²SCAN by independent particles, moved to HSE06's gap, without excitons, local fields, phonons or spin–orbit coupling", "program": "dft", "known_error": "We have no test on magnets, and in our tests on 54 other crystals with direct gaps over 1.2 eV, it missed the refractive index measured below the gap by 3% on average."}, "notes": ["HSE06 can open a false gap in a magnetic chalcogenide, pnictide or intermetallic compound of V, Cr, Fe, Co or Ni that is really a metal, or make a real gap far too wide: in one of our tests three times the measured one.", "The onsets share the error of HSE06's gap. In our tests on 44 magnetic insulators of 3d metals, HSE06 missed the measured gap, mostly an edge of absorption, by 0.7 eV on average, and was usually too wide.", "The remaining notes are on the crystal's structure and ground state.", "A non-collinear magnetic order, of which none was calculated, may be lower.", "r²SCAN can choose the wrong magnetic order, or give one to a crystal that really has none."], "caution": "Some of these results are doubtful; see the notes after them.", "values": {"refractive_index_at_long_wavelengths": 3.79, "electronic_permittivity": 14.3, "refractive_index_at_589_nm": 3.59, "refractive_index_at_589_nm_by_polarisation": {"across c": 3.74, "along c": 3.37}, "birefringence_at_long_wavelengths": 0.745, "birefringence_at_589_nm": 0.38, "abbe_number": null, "onset_of_direct_absorption_at_1_per_μm_eV": 1.21, "onset_above_band_gap_eV": 0.02, "onset_of_direct_absorption_at_10_per_μm_eV": 1.27, "direct_absorption_at_589_nm_per_μm": 31, "efficiency_of_an_ideal_solar_cell_0.5_μm_thick_by_direct_absorption_percent": 32.5}, "structure": {"cell": {"a": 6.519, "c": 12.458}, "sites": [["Hf", "2a", 0, 0, 0], ["V", "2b", 0, 0, 0.25], ["V", "6h", 0.4916, 0.9832, 0.25], ["S", "4f", "1/3", "2/3", 0.1297], ["S", "12k", 0.1683, 0.3366, 0.6328]], "relaxed_in": "r²SCAN", "starting_structure": "a guess, made by putting other elements into a known structure and scaling its cell"}, "ground_state": {"method": "r²SCAN", "program": "dft", "energy_above_hull_meV_per_atom": 113, "magnetic_order": "antiferromagnetic"}, "notes_on_the_results": {"notes": ["Every transition is moved up by 0.75 eV, which makes the least direct gap 1.21 eV, as in HSE06. That is also its band gap, to within 0.02 eV.", "The transition across r²SCAN's least direct gap is forbidden or nearly so: its Kane energy 2|p|²/m is under 0.01 eV. The first transition at that point whose mean Kane energy is 1 eV or more lies 1.81 eV higher. But absorption is strong just above that gap, so the transition across the least direct gap doesn't describe the edge.", "The polarisations' onsets lie close together: their spread, from where one reaches 1 per μm to where all do, is 0.01 eV.", "Up to 8 eV, the mean ε₂, smoothed by 0.1 eV, has peaks of 13 at 1.8 eV and 12 at 5.1 eV.", "Light of 589 nm lies above the direct gap, so the index there is the real part of a complex one, which we haven't tested and which can change fast with the wavelength. The mean index doesn't rise from 656 nm to 486, where it is 3.84 and 3.24, so it has no Abbe number.", "Sunlight (AM1.5G) offers 40.2 mA/cm² above the band gap of 1.20 eV, of which a film 500 nm thick on a mirror, with no reflection at its front, absorbs 39.2. With only the radiative loss of a perfect absorber with that gap, a film's efficiency would be 32.5%. That is as uncertain as the absorption near the edge.", "The shift exceeds the gap that it corrects, so the strength of the absorption near the edge is uncertain. Where that absorption is strong, the index is uncertain too, even at long wavelengths. In a magnet one shift for all transitions is crude, and those within an ion's own shell, which colour many such crystals, are missing. Its magnetic order, with its orbitals, has less symmetry than the given structure, and so adds to any difference between polarisations. Domains, or warmth, would average that part out.", "The order of its spins splits polarisations that the given structure makes alike, so the spread of the onsets is unsure, and the birefringence may owe something to that order.", "The remaining notes are on the crystal's structure and ground state.", "In its magnetic order, a distortion shifts atoms by up to 0.01 Å, which is averaged out in the structure that is given.", "Without a U, the gap in r²SCAN of a compound with moments on an open d shell can be several times too narrow."]}, "run_times": {"this_property": ["HSE06 single point with band energies (52 atoms, 4 k-points, bands at 7 k-points, spin-polarised): 2.6 min on 32 vCPUs (AMD EPYC).", "r²SCAN single point with independent-particle optics (52 atoms, 128 k-points, 534 bands, k·p interpolation between the k-points, spin-polarised): 9.6 min on 32 vCPUs (AMD EPYC).", "r²SCAN single point with independent-particle optics (52 atoms, 128 k-points, 1 k-point for the optics, 161 empty bands, spin-polarised): 13 min on 16 vCPUs (AMD EPYC).", "Together these used 9.9 vCPU-hours."]}}